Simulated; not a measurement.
{"formula": "C16H14N2O5", "space_group": "P-1", "property": "Bader charges", "method": {"name": "r²SCAN+rVV10, with Bader's analysis of the density", "program": "our DFT code", "known_error": "In our tests on over 100 crystals, our DFT code's and VASP's mean charges of an element differed by 0.01 e in the median, and by about 0.3 e at most, in perchlorates, where our DFT code's match a calculation with all the electrons."}, "notes": ["Sites are numbered by element in the order of the structure's list, and are given only where an element's atoms differ by 0.05 e or more.", "A Bader charge is not an oxidation state: in a salt it's usually smaller, and in an alloy it also counts how the atoms share the space.", "Our own script averages the atoms' charges, and gives any maximum of the density on a bond between two like atoms of a non-metal or metalloid to those atoms."], "caution": "The crystal's structure or ground state is in some doubt; see the notes after the results.", "values": {"mean_charges_e": {"C": 0.07, "H": 0.11, "O": -0.64, "N": 0.33}, "charges_of_unlike_sites_e": {"C1": 0.0, "C2": 0.01, "C3": -0.04, "C4": 0.25, "C5": 0.06, "C6": 0.54, "C7": -0.01, "C8": 0.0, "C9": 0.03, "C10": -0.04, "C11": 0.3, "C12": 0.02, "C13": -0.04, "C14": 0.01, "C15": 0.02, "C16": -0.04, "H1": 0.04, "H2": 0.08, "H3": 0.04, "H4": 0.02, "H5": 0.15, "H6": 0.09, "H7": 0.63, "H8": 0.04, "H9": 0.05, "H10": 0.05, "H11": 0.08, "H12": 0.11, "H13": 0.06, "H14": 0.04, "O1": -0.5, "O2": -0.49, "O3": -1.19, "O4": -0.53, "O5": -0.5}, "mean_basin_volumes_Å3": {"C": 9.8, "H": 6.0, "O": 16.1, "N": 7.0}}, "structure": {"cell": {"a": 6.76, "b": 7.514, "c": 15.144, "alpha": 83.15, "beta": 73.43, "gamma": 67.78}, "sites": [["C", "2i", 0.0562, 0.4313, 0.3634], ["C", "2i", 0.1409, 0.2243, 0.3376], ["C", "2i", 0.1546, 0.1693, 0.2516], ["C", "2i", 0.2233, 0.1219, 0.8992], ["C", "2i", 0.2408, 0.0744, 0.8113], ["C", "2i", 0.2123, 0.079, 0.4018], ["C", "2i", 0.2278, 0.038, 0.0637], ["C", "2i", 0.2355, 0.9745, 0.2273], ["C", "2i", 0.2594, 0.9845, 0.9717], ["C", "2i", 0.2598, 0.916, 0.1367], ["C", "2i", 0.3051, 0.8831, 0.7912], ["C", "2i", 0.2965, 0.8825, 0.3803], ["C", "2i", 0.3038, 0.834, 0.2937], ["C", "2i", 0.3171, 0.7916, 0.9469], ["C", "2i", 0.343, 0.7404, 0.8591], ["C", "2i", 0.379, 0.735, 0.4498], ["H", "2i", 0.177, 0.4635, 0.3872], ["H", "2i", 0.0995, 0.2811, 0.2025], ["H", "2i", 0.0943, 0.5323, 0.5799], ["H", "2i", 0.02, 0.5244, 0.3045], ["H", "2i", 0.2104, 0.1841, 0.7587], ["H", "2i", 0.1786, 0.1897, 0.0749], ["H", "2i", 0.2451, 0.0321, 0.5264], ["H", "2i", 0.2506, 0.7472, 0.5144], ["H", "2i", 0.3147, 0.7618, 0.1277], ["H", "2i", 0.3684, 0.6827, 0.2764], ["H", "2i", 0.3402, 0.6798, 0.9992], ["H", "2i", 0.3873, 0.5921, 0.8425], ["H", "2i", 0.4358, 0.5903, 0.4238], ["H", "2i", 0.5172, 0.7526, 0.4672], ["O", "2i", -0.0517, 0.56, 0.1349], ["O", "2i", 0.2516, 0.3746, 0.9622], ["O", "2i", 0.1985, 0.1387, 0.4842], ["O", "2i", 0.2839, 0.9671, 0.643], ["O", "2i", 0.3901, 0.6633, 0.6804], ["N", "2i", 0.1703, 0.3256, 0.9107], ["N", "2i", 0.3288, 0.8338, 0.6991]], "relaxed_in": "r²SCAN+rVV10", "starting_structure": "a measured one from the Crystallography Open Database"}, "ground_state": {"method": "r²SCAN+rVV10", "program": "our DFT code", "energy_above_hull_meV_per_atom": 377, "magnetic_order": "none"}, "notes_on_the_results": {"notes": ["The remaining notes are on the crystal's structure and ground state.", "The crystal's relaxation moved far from the starting structure.", "Its volume ends 7% smaller than in the measured structure from which it began. The calculation leaves out thermal and zero-point expansion.", "In our tests on crystals of molecules, so narrow a gap in r²SCAN+rVV10 was typically 25 to 40% narrower than HSE06's, which may itself be too narrow."]}, "run_times": {"this_property": ["Our DFT code, r²SCAN+rVV10 single point with Bader charges (74 atoms, 60 k-points): 65 s on 16 vCPUs (Intel Xeon)."]}}